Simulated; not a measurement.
{"material": "Pt₃Sn(111) on Mo-ended MoB₂(0001) (rhombohedral MoB₂ structure)", "family": "metal films on borides", "design": {"metal": "Pt3Sn(111)", "substrate": "MoB2(0001):Mo"}, "interface": "Pt₃Sn(111) on Mo-ended MoB₂(0001) (rhombohedral MoB₂ structure)", "metal_structure": "L1₂", "model": "A clean film on a clean face, at 0 K. It is strained to a common cell with at least six of its atoms to a layer, and never to a smaller one or a multiple of that, even where the two lattices match, so it usually meets the face at many different sites. The work of adhesion is the work to part them, or twice the metal's surface energy if that is less. The contact angle follows from it by the Young–Dupré equation.", "method": "r²SCAN+rVV10 with PAW at 450 eV, in the DFT code. The learned potential PET-MAD searched for the face's reconstruction and the film's placing, and DFT relaxed the lowest that it found, with the ceramic's lower half held and the film's outer layers rigid. There is no dipole correction. The metal's surface energy is for the film's own strain, by r²SCAN+rVV10, with its own PAW datasets and a smooth cutoff centred on 570 eV. The crystal was strained in the plane as the film is, and its planes' spacing was relaxed. A slab of eight such planes, with one cell in the plane and so no room to reconstruct, was relaxed, and counted from that crystal. With no strain that method gives 1.71 J/m², against 1.71 at 450 eV in the DFT code. Each material's crystal, the ceramic's surface energy and an insulator's band edges were calculated once beforehand, and aren't among this design's timed runs. The crystals and edges are from the DFT code, and a surface energy whose method isn't given above is from the DFT code.", "check_against_measurements": {"summary": "The work of adhesion was compared with published wetting, mostly read at second hand (Samsonov 1973, Passerone 2006 and 2007, and others). Nearly all is of liquid drops, whose works were divided by 0.78, the median ratio of the liquids' measured tensions to the calculated surface energies. On 18 pairs, changes were 1.21 J/m² off, against 1.36 for predicting none. All 18 were calculated to wet fully, though 13 were measured at over 90°, perhaps on oxidised faces. Each value is then twice the metal's surface energy, whatever the substrate. With one disputed pair, Cu on TiB₂, the method is no better than predicting no change. The height is unchecked. Those pairs are all on TiB₂, ZrB₂ and HfB₂, so the other borides are unchecked, as are films of Sb, Bi and compounds.", "properties": {"work of adhesion": {"bar": "missed, with an error in a change of 1.21 J/m² where at most 0.45 was allowed, and 55% of signs right where 80% were needed", "least_change_taken_as_resolved": "1.3 J/m²"}}}, "warnings": ["This face's ending names its highest atoms, or an ionic crystal's highest cation, which needn't make up its whole outer plane.", "The film is perfectly ordered, and none of its elements is let gather at a face. Its contact angle is only formal."], "caution": "Some of these results are doubtful; see the notes after them.", "work_of_adhesion_J_per_m2": 2.75, "work_to_part_J_per_m2": 4.17, "work_to_part_before_sides_relax_J_per_m2": 4.75, "work_to_part_by_PET_MAD_J_per_m2": 3.55, "given_back_as_sides_relax_J_per_m2": {"film": 0.42, "ceramic": 0.16}, "contact_angle_degrees": 0, "metal_surface_energy_J_per_m2": 1.37, "ceramic_surface_energy_mean_of_both_faces_J_per_m2": 3.67, "first_layer_above_highest_ceramic_atom_angstrom": 2.33, "first_layer_to_nearest_ceramic_atom": {"Pt–B": {"least_angstrom": 3.73, "mean_angstrom": 3.96, "film_atoms": 12, "film_atoms_near_the_least": 7, "near_means_within_angstrom": 0.35}, "Pt–Mo": {"least_angstrom": 2.6, "mean_angstrom": 2.66, "film_atoms": 12, "film_atoms_near_the_least": 12, "near_means_within_angstrom": 0.35}, "Sn–B": {"least_angstrom": 4.22, "mean_angstrom": 4.32, "film_atoms": 4, "film_atoms_near_the_least": 4, "near_means_within_angstrom": 0.35}, "Sn–Mo": {"least_angstrom": 2.83, "mean_angstrom": 2.93, "film_atoms": 4, "film_atoms_near_the_least": 4, "near_means_within_angstrom": 0.35}}, "in_the_top_angstrom_of_a_cell_of_the_bare_face": "1 Mo", "area_angstrom2": 102.0, "film_principal_strains": [-0.0432, -0.0432], "angle_as_laid_between_film_shortest_in_plane_bond_and_face_shortest_repeat_degrees": 13.9, "k_mesh": [3, 3, 1], "crystals": ["MoB₂ is indexed in R-3m, with a = 3.010 Å, c = 20.848 Å, as DFT relaxed it. It started from the Materials Project's entry mp-2331, which PET-MAD relaxed first.", "Pt₃Sn is indexed in Pm-3m, with a = 4.010 Å, as DFT relaxed it. It started from the Crystallography Open Database's entry 1523555, which PET-MAD relaxed first."], "structure_relaxed_by_PET_MAD": {"cell_angstrom": [[-10.534, 2.606, 0.0], [3.01, -10.426, 0.0], [0.0, 0.0, 32.985]], "elements": ["B", "B", "B", "B", "B", "B", "B", "B", "B", "B", "B", "B", "B", "B", "B", "B", "B", "B", "B", "B", "B", "B", "B", "B", "B", "B", "Mo", "Mo", "Mo", "Mo", "Mo", "Mo", "Mo", "Mo", "Mo", "Mo", "Mo", "Mo", "Mo", "B", "B", "B", "B", "B", "B", "B", "B", "B", "B", "B", "B", "B", "B", "B", "B", "B", "B", "B", "B", "B", "B", "B", "B", "B", "B", "Mo", "Mo", "Mo", "Mo", "Mo", "Mo", "Mo", "Mo", "Mo", "Mo", "Mo", "Mo", "Mo", "B", "B", "B", "B", "B", "B", "B", "B", "B", "B", "B", "B", "B", "B", "B", "B", "B", "B", "B", "B", "B", "B", "B", "B", "B", "B", "Mo", "Mo", "Mo", "Mo", "Mo", "Mo", "Mo", "Mo", "Mo", "Mo", "Mo", "Mo", "Mo", "B", "B", "B", "B", "B", "B", "B", "B", "B", "B", "B", "B", "B", "B", "B", "B", "B", "B", "B", "B", "B", "B", "B", "B", "B", "B", "Mo", "Mo", "Mo", "Mo", "Mo", "Mo", "Mo", "Mo", "Mo", "Mo", "Mo", "Mo", "Mo", "Pt", "Pt", "Pt", "Pt", "Pt", "Pt", "Pt", "Pt", "Pt", "Pt", "Pt", "Pt", "Sn", "Sn", "Sn", "Sn", "Pt", "Pt", "Pt", "Pt", "Pt", "Pt", "Pt", "Pt", "Pt", "Pt", "Pt", "Pt", "Sn", "Sn", "Sn", "Sn", "Pt", "Pt", "Pt", "Pt", "Pt", "Pt", "Pt", "Pt", "Pt", "Pt", "Pt", "Pt", "Sn", "Sn", "Sn", "Sn", "Pt", "Pt", "Pt", "Pt", "Pt", "Pt", "Pt", "Pt", "Pt", "Pt", "Pt", "Pt", "Sn", "Sn", "Sn", "Sn"], "positions_angstrom": [[-3.009, -6.948, 5.5], [-4.514, -4.341, 5.5], [-6.018, -1.735, 5.5], [-7.523, 0.872, 5.5], [0.001, -6.948, 5.5], [-1.504, -4.341, 5.5], [-3.009, -1.735, 5.5], [-4.514, 0.872, 5.5], [-7.523, -4.341, 5.5], [-9.028, -1.735, 5.5], [0.001, -1.735, 5.5], [1.506, -9.554, 5.5], [-6.018, -6.948, 5.5], [-4.514, -7.816, 5.51], [-6.018, -5.21, 5.51], [-7.523, -2.603, 5.51], [-9.028, 0.003, 5.51], [-1.504, -7.816, 5.51], [-3.009, -5.21, 5.51], [-4.514, -2.603, 5.51], [-6.018, 0.003, 5.51], [1.506, -7.816, 5.51], [0.001, -5.21, 5.51], [-1.504, -2.603, 5.51], [-3.009, 0.003, 5.51], [-7.523, -7.816, 5.51], [-4.514, -6.079, 7.093], [-6.019, -3.473, 7.093], [-7.524, -0.866, 7.093], [-9.028, 1.74, 7.093], [-1.504, -6.079, 7.093], [-3.009, -3.473, 7.093], [-4.514, -0.866, 7.093], [-3.009, -8.686, 7.093], [1.505, -6.079, 7.093], [0.0, -3.473, 7.093], [-1.504, -0.866, 7.093], [0.0, -8.686, 7.093], [-7.524, -6.079, 7.093], [-4.514, -7.818, 8.689], [-6.019, -5.212, 8.689], [-7.524, -2.605, 8.689], [-9.029, 0.001, 8.689], [-1.505, -7.818, 8.689], [-3.01, -5.212, 8.689], [-4.514, -2.605, 8.689], [-6.019, 0.001, 8.689], [1.505, -7.818, 8.689], [0.0, -5.212, 8.689], [-1.505, -2.605, 8.689], [-3.01, 0.001, 8.689], [-7.524, -7.818, 8.689], [-4.513, -6.08, 9.286], [-6.018, -3.474, 9.286], [-7.523, -0.868, 9.286], [-9.028, 1.739, 9.286], [-1.504, -6.08, 9.286], [-3.008, -3.474, 9.286], [-4.513, -0.868, 9.286], [-3.008, -8.687, 9.286], [1.506, -6.08, 9.286], [0.001, -3.474, 9.286], [-1.504, -0.868, 9.286], [0.001, -8.687, 9.286], [-7.523, -6.08, 9.286], [-4.514, -7.819, 10.894], [-6.019, -5.213, 10.894], [-7.524, -2.606, 10.894], [-9.029, -0.0, 10.894], [-1.505, -7.819, 10.894], [-3.01, -5.213, 10.894], [-4.514, -2.606, 10.894], [-6.019, 0.0, 10.894], [1.505, -7.819, 10.894], [0.0, -5.213, 10.894], [-1.505, -2.606, 10.894], [-3.01, 0.0, 10.894], [0.0, 0.0, 10.894], [-4.514, -6.084, 12.443], [-6.015, -3.474, 12.447], [-7.522, -0.872, 12.449], [-9.029, 1.734, 12.447], [-1.506, -6.085, 12.44], [-3.01, -3.471, 12.445], [-4.517, -0.868, 12.451], [-3.013, -8.695, 12.449], [1.508, -6.085, 12.443], [0.001, -3.476, 12.442], [-1.508, -0.867, 12.448], [-0.004, -8.691, 12.445], [-7.523, -6.084, 12.446], [-3.011, -6.954, 12.489], [-4.512, -4.341, 12.492], [-6.017, -1.738, 12.501], [-7.524, 0.863, 12.498], [-0.001, -6.955, 12.487], [-1.504, -4.343, 12.485], [-3.011, -1.732, 12.497], [-4.519, 0.865, 12.5], [-7.519, -4.346, 12.491], [-9.025, -1.74, 12.49], [0.001, -1.737, 12.491], [1.502, -9.558, 12.494], [-6.019, -6.952, 12.493], [-4.517, -7.824, 14.038], [-6.006, -5.212, 14.04], [-7.515, -2.616, 14.042], [-9.031, -0.01, 14.045], [-1.515, -7.822, 14.038], [-3.004, -5.21, 14.027], [-4.505, -2.596, 14.054], [-6.027, -0.01, 14.068], [1.504, -7.823, 14.03], [0.001, -5.22, 14.022], [-1.499, -2.599, 14.029], [-3.02, 0.012, 14.061], [-7.525, -7.82, 14.043], [-3.022, -6.942, 15.616], [-4.484, -4.334, 15.632], [-6.013, -1.747, 15.68], [-7.549, 0.841, 15.653], [-0.017, -6.958, 15.611], [-1.498, -4.342, 15.602], [-3.01, -1.699, 15.649], [-4.552, 0.866, 15.678], [-7.509, -4.361, 15.616], [-9.027, -1.766, 15.628], [0.004, -1.743, 15.627], [1.482, -9.545, 15.634], [-6.015, -6.945, 15.621], [-4.536, -7.827, 16.27], [-5.959, -5.208, 16.282], [-7.523, -2.653, 16.287], [-9.048, -0.059, 16.291], [-1.53, -7.808, 16.278], [-2.984, -5.212, 16.264], [-4.466, -2.591, 16.318], [-6.06, -0.031, 16.343], [1.493, -7.811, 16.261], [-0.009, -5.23, 16.249], [-1.493, -2.598, 16.257], [-3.056, 0.052, 16.324], [3.001, -10.416, 16.278], [-3.046, -6.93, 17.776], [-4.37, -4.274, 17.798], [-6.031, -1.935, 17.829], [-7.653, 0.905, 17.8], [-0.019, -6.934, 17.763], [-1.472, -4.322, 17.749], [-2.807, -1.634, 17.797], [-4.747, 1.022, 17.854], [-7.49, -4.466, 17.766], [-9.049, -1.91, 17.79], [-0.012, -1.721, 17.798], [1.556, -9.506, 17.793], [-6.053, -6.972, 17.78], [-15.494, -11.085, 20.092], [-16.835, -5.991, 20.099], [-10.283, -12.727, 20.041], [-11.52, -7.494, 20.281], [-14.816, -13.888, 20.086], [-16.19, -8.49, 20.096], [-9.237, -15.252, 20.066], [-11.09, -10.133, 20.227], [-13.015, -11.965, 20.182], [-14.138, -6.673, 20.228], [-7.562, -13.163, 20.019], [-9.012, -8.257, 20.122], [-6.739, -15.861, 20.392], [-8.367, -10.726, 20.388], [-12.081, -14.527, 20.384], [-13.594, -9.245, 20.626], [-7.918, -14.789, 22.686], [-9.417, -9.59, 22.713], [-13.2, -13.47, 22.709], [-14.701, -8.228, 22.811], [-10.14, -6.977, 22.752], [-8.66, -12.188, 22.69], [-15.44, -5.64, 22.713], [-13.966, -10.87, 22.782], [-5.292, -15.424, 22.688], [-6.789, -10.21, 22.685], [-10.552, -14.122, 22.667], [-12.034, -8.927, 22.812], [-12.778, -6.302, 22.716], [-11.312, -11.545, 22.696], [-7.535, -7.617, 22.682], [-6.048, -12.811, 22.666], [-5.652, -16.952, 25.17], [-7.157, -11.739, 25.17], [-10.919, -15.648, 25.17], [-12.424, -10.436, 25.17], [-6.405, -14.345, 25.17], [-7.91, -9.132, 25.17], [-11.672, -13.042, 25.17], [-13.176, -7.829, 25.17], [-8.286, -16.3, 25.17], [-9.791, -11.087, 25.17], [-13.553, -14.997, 25.17], [-15.057, -9.784, 25.17], [-14.305, -12.39, 25.17], [-15.81, -7.177, 25.17], [-9.038, -13.693, 25.17], [-10.543, -8.481, 25.17], [-15.434, -11.304, 27.485], [-16.938, -6.091, 27.485], [-10.167, -12.607, 27.485], [-11.672, -7.395, 27.485], [-14.681, -13.911, 27.485], [-16.186, -8.698, 27.485], [-9.414, -15.214, 27.485], [-10.919, -10.001, 27.485], [-12.8, -11.956, 27.485], [-14.305, -6.743, 27.485], [-7.533, -13.259, 27.485], [-9.038, -8.046, 27.485], [-6.781, -15.865, 27.485], [-8.286, -10.653, 27.485], [-12.048, -14.562, 27.485], [-13.553, -9.349, 27.485]]}, "structure_relaxed_by_DFT": {"cell_angstrom": [[-10.534, 2.606, 0.0], [3.01, -10.426, 0.0], [0.0, 0.0, 32.985]], "elements": ["B", "B", "B", "B", "B", "B", "B", "B", "B", "B", "B", "B", "B", "B", "B", "B", "B", "B", "B", "B", "B", "B", "B", "B", "B", "B", "Mo", "Mo", "Mo", "Mo", "Mo", "Mo", "Mo", "Mo", "Mo", "Mo", "Mo", "Mo", "Mo", "B", "B", "B", "B", "B", "B", "B", "B", "B", "B", "B", "B", "B", "B", "B", "B", "B", "B", "B", "B", "B", "B", "B", "B", "B", "B", "Mo", "Mo", "Mo", "Mo", "Mo", "Mo", "Mo", "Mo", "Mo", "Mo", "Mo", "Mo", "Mo", "B", "B", "B", "B", "B", "B", "B", "B", "B", "B", "B", "B", "B", "B", "B", "B", "B", "B", "B", "B", "B", "B", "B", "B", "B", "B", "Mo", "Mo", "Mo", "Mo", "Mo", "Mo", "Mo", "Mo", "Mo", "Mo", "Mo", "Mo", "Mo", "B", "B", "B", "B", "B", "B", "B", "B", "B", "B", "B", "B", "B", "B", "B", "B", "B", "B", "B", "B", "B", "B", "B", "B", "B", "B", "Mo", "Mo", "Mo", "Mo", "Mo", "Mo", "Mo", "Mo", "Mo", "Mo", "Mo", "Mo", "Mo", "Pt", "Pt", "Pt", "Pt", "Pt", "Pt", "Pt", "Pt", "Pt", "Pt", "Pt", "Pt", "Sn", "Sn", "Sn", "Sn", "Pt", "Pt", "Pt", "Pt", "Pt", "Pt", "Pt", "Pt", "Pt", "Pt", "Pt", "Pt", "Sn", "Sn", "Sn", "Sn", "Pt", "Pt", "Pt", "Pt", "Pt", "Pt", "Pt", "Pt", "Pt", "Pt", "Pt", "Pt", "Sn", "Sn", "Sn", "Sn", "Pt", "Pt", "Pt", "Pt", "Pt", "Pt", "Pt", "Pt", "Pt", "Pt", "Pt", "Pt", "Sn", "Sn", "Sn", "Sn"], "positions_angstrom": [[-3.009, -6.948, 5.5], [-4.514, -4.341, 5.5], [-6.018, -1.735, 5.5], [-7.523, 0.872, 5.5], [0.001, -6.948, 5.5], [-1.504, -4.341, 5.5], [-3.009, -1.735, 5.5], [-4.514, 0.872, 5.5], [-7.523, -4.341, 5.5], [-9.028, -1.735, 5.5], [0.001, -1.735, 5.5], [1.506, -9.554, 5.5], [-6.018, -6.948, 5.5], [-4.514, -7.816, 5.51], [-6.018, -5.21, 5.51], [-7.523, -2.603, 5.51], [-9.028, 0.003, 5.51], [-1.504, -7.816, 5.51], [-3.009, -5.21, 5.51], [-4.514, -2.603, 5.51], [-6.018, 0.003, 5.51], [1.506, -7.816, 5.51], [0.001, -5.21, 5.51], [-1.504, -2.603, 5.51], [-3.009, 0.003, 5.51], [-7.523, -7.816, 5.51], [-4.514, -6.079, 7.093], [-6.019, -3.473, 7.093], [-7.524, -0.866, 7.093], [-9.028, 1.74, 7.093], [-1.504, -6.079, 7.093], [-3.009, -3.473, 7.093], [-4.514, -0.866, 7.093], [-3.009, -8.686, 7.093], [1.505, -6.079, 7.093], [0.0, -3.473, 7.093], [-1.504, -0.866, 7.093], [0.0, -8.686, 7.093], [-7.524, -6.079, 7.093], [-4.514, -7.818, 8.689], [-6.019, -5.212, 8.689], [-7.524, -2.605, 8.689], [-9.029, 0.001, 8.689], [-1.505, -7.818, 8.689], [-3.01, -5.212, 8.689], [-4.514, -2.605, 8.689], [-6.019, 0.001, 8.689], [1.505, -7.818, 8.689], [0.0, -5.212, 8.689], [-1.505, -2.605, 8.689], [-3.01, 0.001, 8.689], [-7.524, -7.818, 8.689], [-4.513, -6.08, 9.286], [-6.018, -3.474, 9.286], [-7.523, -0.868, 9.286], [-9.028, 1.739, 9.286], [-1.504, -6.08, 9.286], [-3.008, -3.474, 9.286], [-4.513, -0.868, 9.286], [-3.008, -8.687, 9.286], [1.506, -6.08, 9.286], [0.001, -3.474, 9.286], [-1.504, -0.868, 9.286], [0.001, -8.687, 9.286], [-7.523, -6.08, 9.286], [-4.514, -7.819, 10.894], [-6.019, -5.213, 10.894], [-7.524, -2.606, 10.894], [-9.029, 0.0, 10.894], [-1.505, -7.819, 10.894], [-3.01, -5.213, 10.894], [-4.514, -2.606, 10.894], [-6.019, 0.0, 10.894], [1.505, -7.819, 10.894], [0.0, -5.213, 10.894], [-1.505, -2.606, 10.894], [-3.01, 0.0, 10.894], [0.0, 0.0, 10.894], [-4.514, -6.083, 12.433], [-6.015, -3.472, 12.44], [-7.523, -0.87, 12.44], [-9.03, 1.737, 12.44], [-1.506, -6.082, 12.43], [-3.013, -3.47, 12.439], [-4.518, -0.864, 12.442], [-3.011, -8.693, 12.443], [1.51, -6.078, 12.436], [-0.001, -3.472, 12.433], [-1.508, -0.863, 12.44], [-0.001, -8.687, 12.435], [-7.521, -6.08, 12.44], [-3.01, -6.951, 12.493], [-4.512, -4.341, 12.493], [-6.018, -1.736, 12.503], [-7.526, 0.865, 12.5], [-0.001, -6.949, 12.49], [-1.506, -4.341, 12.49], [-3.012, -1.729, 12.497], [-4.518, 0.87, 12.498], [-7.518, -4.343, 12.494], [-9.027, -1.737, 12.492], [-0.0, -1.735, 12.487], [1.504, -9.554, 12.489], [-6.019, -6.95, 12.488], [-4.518, -7.817, 14.03], [-5.996, -5.21, 14.05], [-7.518, -2.608, 14.043], [-9.036, -0.017, 14.05], [-1.516, -7.815, 14.039], [-3.005, -5.203, 14.036], [-4.508, -2.594, 14.047], [-6.025, -0.006, 14.062], [1.502, -7.817, 14.02], [0.003, -5.215, 14.027], [-1.5, -2.597, 14.021], [-3.026, 0.024, 14.057], [-7.526, -7.816, 14.056], [-3.018, -6.93, 15.648], [-4.485, -4.319, 15.669], [-6.014, -1.736, 15.711], [-7.544, 0.843, 15.672], [-0.016, -6.949, 15.638], [-1.492, -4.335, 15.634], [-3.009, -1.691, 15.657], [-4.556, 0.875, 15.696], [-7.5, -4.354, 15.645], [-9.017, -1.765, 15.661], [0.003, -1.74, 15.654], [1.489, -9.537, 15.654], [-6.007, -6.942, 15.654], [-4.519, -7.826, 16.257], [-5.965, -5.197, 16.296], [-7.516, -2.642, 16.302], [-9.046, -0.048, 16.293], [-1.527, -7.796, 16.278], [-2.981, -5.196, 16.274], [-4.473, -2.577, 16.312], [-6.056, -0.015, 16.353], [1.498, -7.795, 16.242], [-0.006, -5.223, 16.262], [-1.507, -2.592, 16.245], [-3.045, 0.056, 16.315], [3.004, -10.412, 16.288], [-3.082, -6.9, 17.779], [-4.371, -4.242, 17.841], [-6.006, -1.866, 17.826], [-7.683, 0.951, 17.792], [-0.019, -6.982, 17.768], [-1.437, -4.283, 17.764], [-2.83, -1.638, 17.77], [-4.697, 1.018, 17.868], [-7.532, -4.509, 17.758], [-9.034, -1.897, 17.824], [-0.041, -1.727, 17.812], [1.556, -9.464, 17.805], [-6.002, -7.009, 17.811], [-15.452, -11.178, 20.081], [-16.843, -6.055, 20.088], [-10.24, -12.747, 20.011], [-11.545, -7.518, 20.298], [-14.757, -13.894, 20.077], [-16.177, -8.575, 20.176], [-9.262, -15.29, 20.011], [-11.032, -10.138, 20.18], [-12.941, -12.001, 20.252], [-14.164, -6.745, 20.19], [-7.546, -13.227, 19.984], [-9.03, -8.252, 20.068], [-6.735, -15.919, 20.387], [-8.322, -10.74, 20.409], [-12.055, -14.576, 20.396], [-13.568, -9.317, 20.635], [-7.912, -14.79, 22.675], [-9.421, -9.596, 22.713], [-13.205, -13.497, 22.783], [-14.699, -8.248, 22.83], [-10.132, -6.986, 22.8], [-8.652, -12.197, 22.723], [-15.414, -5.664, 22.716], [-13.95, -10.895, 22.827], [-5.284, -15.422, 22.685], [-6.779, -10.199, 22.758], [-10.539, -14.127, 22.704], [-12.022, -8.93, 22.847], [-12.765, -6.309, 22.696], [-11.306, -11.563, 22.678], [-7.532, -7.624, 22.613], [-6.045, -12.816, 22.627], [-5.654, -16.958, 25.196], [-7.159, -11.745, 25.196], [-10.921, -15.654, 25.196], [-12.426, -10.442, 25.196], [-6.407, -14.351, 25.196], [-7.912, -9.138, 25.196], [-11.674, -13.048, 25.196], [-13.178, -7.835, 25.196], [-8.288, -16.306, 25.196], [-9.792, -11.093, 25.196], [-13.554, -15.003, 25.196], [-15.059, -9.79, 25.196], [-14.307, -12.396, 25.196], [-15.812, -7.184, 25.196], [-9.04, -13.7, 25.196], [-10.545, -8.487, 25.196], [-15.436, -11.31, 27.511], [-16.94, -6.098, 27.511], [-10.169, -12.614, 27.511], [-11.674, -7.401, 27.511], [-14.683, -13.917, 27.511], [-16.188, -8.704, 27.511], [-9.416, -15.22, 27.511], [-10.921, -10.007, 27.511], [-12.802, -11.962, 27.511], [-14.307, -6.749, 27.511], [-7.535, -13.265, 27.511], [-9.04, -8.052, 27.511], [-6.783, -15.872, 27.511], [-8.288, -10.659, 27.511], [-12.05, -14.568, 27.511], [-13.554, -9.356, 27.511]]}, "work_of_adhesion_is_capped": "The calculated work to part is larger than the metal's own work of cohesion, so the work of adhesion is the latter. The work to part is the interface's, and a margin of under about 0.1 J/m² doesn't settle which would break first.", "notes_on_the_results": {"warnings": ["To fit the cell, the film's area is reduced by over 5%. The metal's surface energy is that strained film's. The comparison with measurements used unstrained ones, so it doesn't test this one.", "The work to part, the contact angle and any cap on the work of adhesion are the strained film's too. A thick film or a drop would shed the strain, and its values would need a less strained cell."]}, "run_times": ["search of a film's placings with PET-MAD (220 atoms): 149 s on 16 vCPUs (AMD EPYC).", "r²SCAN+rVV10 relaxation of a slab, 5 runs (64 to 220 atoms): 148 to 3,544 s each on 16 vCPUs (Intel Xeon).", "r²SCAN+rVV10 relaxation of a metal's crystal and slab, 2 runs (32 atoms): 96 to 271 s each on 16 vCPUs (AMD EPYC, Intel Xeon)."]}